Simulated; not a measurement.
{"formula": "Ti8CN7", "space_group": "Fm-3m", "property": "core-level shift in X-ray photoemission", "of": {"line": "Ti 2p", "reference": "titanium, in space group 194"}, "method": {"name": "r²SCAN without spin–orbit coupling, with a core electron lifted to the Fermi level on one atom in a supercell of 64 atoms, and the valence electrons relaxed (ΔSCF). Our own script subtracts the reference crystal's result", "program": "VASP 6.6.1", "known_error": "In our tests on 43 lines of metals it missed the measured shifts by 0.3 eV on average, and Pd's and Pt's in intermetallics were about 0.6 too high."}, "notes": ["The sites of Ti are numbered as the structure lists them, and a value without a site is the mean over its atoms.", "A positive shift is a higher binding energy than the reference's. The initial-state part is from the level's depth in the ground state, and the screening part is positive where the hole is screened less well than in the reference. Satellites, vibrations and surfaces are left out.", "The level's depth is from the crystal's own cell, and the screening part from two runs of the supercell with the same settings, with the hole and without. There the hole's atom is a species of its own, and the others may have softer PAW files.", "The reference was calculated at its measured structure."], "structure": {"cell": {"a": 8.488}, "sites": [["Ti", "8c", 0.25, 0.25, 0.25], ["Ti", "24e", 0.2475, 0, 0], ["C", "4a", 0, 0, 0], ["N", "4b", 0.5, 0.5, 0.5], ["N", "24d", 0, 0.25, 0.25]], "relaxed_in": "r²SCAN", "starting_structure": "an ordered model of a disordered alloy, made by putting other elements into a structure from the Materials Project or the Crystallography Open Database and relaxing it with the learned potential PET-OMat"}, "values": {"binding_energy_from_the_fermi_level_eV": 454.72, "binding_energy_shift_eV": 0.92, "initial_state_part_eV": 0.98, "screening_part_eV": -0.06, "binding_energy_from_the_fermi_level_by_site_eV": {"Ti1": 454.76, "Ti2": 454.7}, "binding_energy_shift_by_site_eV": {"Ti1": 0.96, "Ti2": 0.9}, "initial_state_part_by_site_eV": {"Ti1": 1.11, "Ti2": 0.93}, "screening_part_by_site_eV": {"Ti1": -0.15, "Ti2": -0.03}, "counted_from": "the Fermi level", "reference_counted_from": "the Fermi level"}, "ground_state": {"method": "r²SCAN", "program": "our DFT code", "energy_above_hull_meV_per_atom": 1, "magnetic_order": "none"}, "run_times": {"this_property": ["VASP, r²SCAN ground state with its core levels, 2 runs: 37 s (2 atoms, 6,776 k-points) and 2.3 min (16 atoms, 8×8×8 k-mesh) on 16 vCPUs (AMD EPYC).", "VASP, r²SCAN ΔSCF core-level binding energy from a ground state and a core-hole run, 3 runs: from 8.3 min (36 atoms, 4×4×4 k-mesh) to 19 min (64 atoms, 54 k-points) on 16 vCPUs (AMD EPYC), summing to 44 min.", "Together these used 13 vCPU-hours.", "Its runs, timed or not, include those on its reference."]}}